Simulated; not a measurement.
{"formula": "Sr3AgAl3Ge2", "space_group": "P-62m", "property": "plasma frequency and Fermi velocity", "method": {"name": "r²SCAN", "program": "The DFT code and BoltzTraP2 26.3.1", "known_error": "In our tests on 28 metals, its plasma frequencies missed the measured ones by 13% in the median and were mostly too high, most of all in the magnets Fe and FeSn, at 1.7 and 2.6 times the measured."}, "notes": ["BoltzTraP2 interpolated the bands from 96 irreducible k-points. The sums over the Fermi surface are at 300 K, without spin–orbit coupling. The plasma frequency is Drude's, unscreened. All electrons are taken to have one mean free path λ, which isn't calculated. Correlations that make electrons heavier are left out."], "values": {"plasma_frequency_eV": 2.72, "rms_fermi_velocity_1e5_m_per_s": 5.8, "resistivity_times_mean_free_path_1e-16_ohm_m2": 39.9, "lowest_plasma_frequency_eV": 2.6, "highest_plasma_frequency_eV": 2.96, "resistivity_times_mean_free_path_along_best_axis_1e-16_ohm_m2": 31.1, "resistivity_times_mean_free_path_along_worst_axis_1e-16_ohm_m2": 46.4}, "structure": {"cell": {"a": 7.293, "c": 4.644}, "sites": [["Sr", "3f", 0.4264, 0, 0], ["Ag", "1a", 0, 0, 0], ["Al", "3g", 0.7673, 0, 0.5], ["Ge", "2d", "1/3", "2/3", 0.5]], "relaxed_in": "r²SCAN", "starting_structure": "a calculated one from the Alexandria database"}, "ground_state": {"method": "r²SCAN", "program": "dft", "energy_above_hull_meV_per_atom": 69, "magnetic_order": "none"}, "notes_on_the_results": {"notes": ["The plasma frequency is 2.60 eV in the ab plane and 2.96 along c, with a root mean square of 2.72. On their own k-mesh, these sums have 0.20 states per eV and atom at the Fermi level.", "The resistivity times λ is 46.4 × 10⁻¹⁶ Ω m² in the ab plane and 31.1 along c, with a harmonic mean of 39.9."]}, "run_times": {"this_property": ["r²SCAN single point with band energies (9 atoms, 324 k-points, bands at 48 k-points): 21 s on 4 vCPUs (AMD EPYC).", "r²SCAN single point with band energies, 2 runs (9 atoms, 324 k-points): 10 s (bands at 96 k-points) and 14 s (bands at 320 k-points) on 16 vCPUs (AMD EPYC).", "BoltzTraP2, band interpolation and Boltzmann transport, 2 runs (9 atoms, 5 bands): 5 s (48 irreducible k-points) and 8 s (96 irreducible k-points) on 4 vCPUs (Intel Xeon).", "Together these used 8.7 vCPU-minutes."]}}